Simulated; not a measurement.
{"title": "On β-ZrF₄(100), one Zr atom takes 4 I in exchange for the surface's halide", "sort": "ligand exchange", "process": "A model of a step in thermal atomic layer etching. Materials and reagents are varied systematically, so this pair needn't be a known or workable etch.", "surface": "β-ZrF₄(100). The reacting atom is one of the top Zr atoms, chosen for its low coordination. It starts with 6 F as neighbours, of which 1 F is terminal.", "notation": "Each energy is that of its equation's right side less the left, so it's negative where energy is released. What isn't in square brackets is a gas.", "series": [{"series": "On fluorides and fluorinated surfaces, a metal atom takes 4 I in exchange for the surface's halide", "what_changes": "the surface", "here": "β-ZrF₄(100)"}, {"series": "On surfaces of ZrF₄, a metal atom takes 4 I in exchange for the surface's halide", "what_changes": "the face or the site", "here": "β-ZrF₄(100)"}, {"series": "On β-ZrF₄(100), one Zr atom takes 4 of an anionic ligand in exchange for the surface's halide", "what_changes": "the ligand", "here": "I"}, {"series": "On β-ZrF₄(100), one Zr atom takes one I after another", "what_changes": "their number", "here": 4}, {"series": "On fluorides and fluorinated surfaces, a metal atom takes as many I as its valence", "what_changes": "the surface", "here": "β-ZrF₄(100)"}], "method": {"slab": "The slab was cut from the crystal, at r²SCAN+rVV10's lattice, as a stoichiometric and nonpolar one whose ending the learned potential PET-MAD chose. Both its sides were relaxed in r²SCAN+rVV10 before its lowest atoms were held. For this record DFT relaxed all but the 54 held atoms of the slab's 160 (Zr₃₂F₁₂₈), in a periodic cell of 12.59 by 12.59 Å at 75° (1.54 nm²) that is 32.5 Å high.", "dft": "Plane-wave PAW DFT in our DFT code, with a cutoff of 570 eV (around which the plane waves fade out), the Γ point alone, Gaussian smearing of 0.02 eV and a dipole correction. Each gas is one molecule in a box, at the same cutoff. Structures were converged on r²SCAN+rVV10's own forces, to 0.03 eV/Å unless a doubt says otherwise, by our optimiser, in which a learned potential only chooses the next point. Each energy is then a single point with a search for lower electronic states, magnetic ones included. The values in HSE06-D3(BJ), rev-vdW-DF2, RPBE and ωB97M-V are such single points on r²SCAN+rVV10's structures, and not those methods' own minima or saddles. RPBE has no dispersion term, so can put a state that dispersion binds, as it does a large adsorbed molecule, far too high.", "search": "Each changed surface was searched with the potential PET-MAD-S 1.6, learned from r²SCAN without spin, with D3(BJ) added, in 432 to 576 relaxations from random starts, short hot dynamics, ligands placed anew and hops of anions. Only forms in which every ligand is whole and bonded to the reacting atom, and no other metal atom has moved by over 1.6 Å, were counted. Those counts include a deeper search, from new starts and with more moves of anions, for the surface with 3 I on its Zr atom and 3 F fewer, the surface with 4 I on its Zr atom and 4 F fewer and the surface without its Zr atom and 4 F. For the surface with 3 I on its Zr atom and 3 F fewer, DFT also relaxed a form that was found from another start, or on the matching slab of Hf. For the surface with 4 I on its Zr atom and 4 F fewer, DFT also relaxed a form that was found from another start, or on the matching slab of Hf. The vacancy was also searched without the limit on moves, which gained 0.1 eV at most. Molecules' shapes and spins were searched with the learned potential OrbMol-v2. DFT relaxed the lowest one or few of each, and its own lowest is given. A lower form may exist.", "crystal": "The bulk crystal is ZrF₄ in the space group C2/c, relaxed in r²SCAN+rVV10, with a 3×3×4 mesh of k-points."}, "known_errors": ["This sort missed our check against the temperatures at which chlorosilanes and TiCl₄ begin to etch fluoride powders, which tests only an order. Over 17 cases, the energy of an atom's whole removal from one flat face in r²SCAN+rVV10 put 28 of 38 like pairs (74%) in the measured order, where the mark was 75% and chance gives 50%. Those cases rest on seven slabs, and no other ligand or sort of surface was tested.", "A search with twice the effort and another seed led DFT to a form of one of the changed surfaces over 0.1 eV lower in 11 of 46 repeated cases (by up to 1.33 eV). Those repeats were made without any deeper search. On halides, slabs with 1.5 to 2.1 times the atoms changed 12 cases' energies by 0.076 eV on average (2.1% of their mean size), and by at most 0.22. VASP, on the same structures and where it found the same total moments, changed 26 cases' energies by 0.035 eV on average (1.3% of their mean size), and by at most 0.18. A finer k-mesh changed 24 cases' energies by 0.007 eV on average (0.2% of their mean size), and by at most 0.08.", "With two or more ligands on the atom, one search alone can miss a far lower form. ", "Molecules and crystals passed our check of the changes between like cases, against measured or tabulated enthalpies, which include the vibrations that these energies lack. r²SCAN+rVV10's mean errors, with their shares of the enthalpies' mean size, were 0.17 eV (5%) for 19 sublimations of halides, 0.10 eV (9%) for 13 gaseous dimers and adducts, 0.31 eV (33%) for 9 gas reactions that each exchange two to four F for Cl (half of it from InF₃ alone) and 0.33 eV (35%) for 4 reactions that form gaseous acetylacetonates. In the first two groups its values mostly lie above the enthalpies. On r²SCAN+rVV10's structures the four shares were 4, 8, 50 and 52% in HSE06-D3(BJ); 11, 10, 39 and 46% in rev-vdW-DF2; 43, 42, 41 and 53% in RPBE; 4, 5, 35 and 24% in ωB97M-V.", "Energies are electronic ones, extrapolated to no smearing, with no zero-point, thermal or entropy terms and no spin–orbit coupling. They hold for this slab and coverage, and the slab's size wasn't varied for this case.", "These are differences between minima. No barrier was calculated, nor any decomposition of the ligands, and each gas is the one written molecule, though some would condense or form larger ones."], "values": [{"quantity": "energy to take up the last ligand from its acid", "definition": "[the surface with 3 I on its Zr atom and 3 F fewer] + HI → [the surface with 4 I on its Zr atom and 4 F fewer] + HF", "eV": {"r²SCAN+rVV10": 1.09, "HSE06-D3(BJ)": 0.76, "rev-vdW-DF2": 0.79, "RPBE": 0.38, "ωB97M-V": 1.16}, "agreement": "The 4 methods with dispersion agree on the sign, and span 0.40 eV, or 37% of r²SCAN+rVV10's value. RPBE, without dispersion, has the same sign as r²SCAN+rVV10."}, {"quantity": "energy for the atom to leave with its ligands", "definition": "[the surface with 4 I on its Zr atom and 4 F fewer] → [the surface without its Zr atom and 4 F] + ZrI₄", "eV": {"r²SCAN+rVV10": 1.78, "HSE06-D3(BJ)": 1.93, "rev-vdW-DF2": 1.2, "RPBE": -1.12, "ωB97M-V": 1.97}, "agreement": "The 4 methods with dispersion agree on the sign, and span 0.77 eV, or 43% of r²SCAN+rVV10's value. RPBE, without dispersion, has the opposite sign to r²SCAN+rVV10."}, {"quantity": "energy for the atom to leave as its plain halide", "definition": "[the starting surface] → [the surface without its Zr atom and 4 F] + ZrF₄", "eV": {"r²SCAN+rVV10": 3.45, "HSE06-D3(BJ)": 3.1, "rev-vdW-DF2": 2.56, "RPBE": 0.65, "ωB97M-V": 3.49}, "agreement": "The 4 methods with dispersion agree on the sign, and span 0.93 eV, or 27% of r²SCAN+rVV10's value. RPBE, without dispersion, has the same sign as r²SCAN+rVV10."}, {"quantity": "energy of the whole removal from this site", "definition": "[the starting surface] + 4 HI → [the surface without its Zr atom and 4 F] + ZrI₄ + 4 HF", "eV": {"r²SCAN+rVV10": 4.59, "HSE06-D3(BJ)": 3.84, "rev-vdW-DF2": 3.88, "RPBE": 2.05, "ωB97M-V": 4.87}, "agreement": "The 4 methods with dispersion agree on the sign, and span 1.03 eV, or 22% of r²SCAN+rVV10's value. RPBE, without dispersion, has the same sign as r²SCAN+rVV10."}, {"quantity": "energy of the whole removal from the bulk crystal", "definition": "[one Zr atom's share of the bulk crystal] + 4 HI → ZrI₄ + 4 HF", "eV": {"r²SCAN+rVV10": 3.73, "HSE06-D3(BJ)": 3.02, "rev-vdW-DF2": 3.21, "RPBE": 1.78, "ωB97M-V": 4.0}, "agreement": "The 4 methods with dispersion agree on the sign, and span 0.98 eV, or 26% of r²SCAN+rVV10's value. RPBE, without dispersion, has the same sign as r²SCAN+rVV10."}, {"quantity": "energy to take up the last ligand from another reagent", "definition": "[the surface with 3 I on its Zr atom and 3 F fewer] + SiI₄ → [the surface with 4 I on its Zr atom and 4 F fewer] + SiFI₃", "eV": {"r²SCAN+rVV10": 0.52, "HSE06-D3(BJ)": 0.39, "rev-vdW-DF2": 0.29, "RPBE": -0.1, "ωB97M-V": 0.59}, "agreement": "The 4 methods with dispersion agree on the sign, and span 0.30 eV, or 58% of r²SCAN+rVV10's value. RPBE, without dispersion, has the opposite sign to r²SCAN+rVV10."}, {"quantity": "energy of the whole removal from this site by that reagent", "definition": "[the starting surface] + 4 SiI₄ → [the surface without its Zr atom and 4 F] + ZrI₄ + 4 SiFI₃", "eV": {"r²SCAN+rVV10": 2.3, "HSE06-D3(BJ)": 2.34, "rev-vdW-DF2": 1.88, "RPBE": 0.12, "ωB97M-V": 2.57}, "agreement": "The 4 methods with dispersion agree on the sign, and span 0.69 eV, or 30% of r²SCAN+rVV10's value. RPBE, without dispersion, has the same sign as r²SCAN+rVV10."}], "notes": ["In the search for the surface with 3 I on its Zr atom and 3 F fewer, the learned potential met a form 1.07 eV below the given one, in which a ligand broke up or bonded to another atom than a metal's, and which DFT didn't calculate. That potential is unreliable where electrons pass to such a metal: it put a hydride on ZrF₄ 2.2 eV lower with its H moved to an F, which in r²SCAN+rVV10 is 2.7 eV higher.", "With 3 I, a form with a ligand on a neighbouring atom may lie lower.", "With 3 I, a ligand is mainly bonded to a neighbouring Zr atom.", "In the search for the surface with 4 I on its Zr atom and 4 F fewer, the learned potential met a form 1.56 eV below the given one, in which a ligand broke up or bonded to another atom than a metal's, and which DFT didn't calculate. That potential is unreliable where electrons pass to such a metal: it put a hydride on ZrF₄ 2.2 eV lower with its H moved to an F, which in r²SCAN+rVV10 is 2.7 eV higher.", "With 4 I, a form with a ligand on a neighbouring atom may lie lower.", "With 4 I, 1 I lies under the surface, and no way there was calculated. So that state's energy isn't that of binding on top."], "states": {"about": "All of these are r²SCAN+rVV10's, unless a key names another method. An atom's number is its place in the cell, and a bonded neighbour is any atom within about 1.3 times the sum of the covalent radii. A slab's gap and edges are those of the whole thin slab at its k-points, surface states and underside included, so they aren't the material's own. Where a molecule has no bound empty level, its LUMO is a state of its box. The dipole is the whole cell's, and is positive where its positive end is on top. Numbers differ from state to state. Positions are those of the reacting atom, its ligands and their bonded neighbours, or of the atoms around a vacancy, with the vacuum along +z.", "each": [{"state": "the starting surface", "formula": "Zr₃₂F₁₂₈", "bonded_neighbours_Å": {"Zr25": "F143 1.87, F133 2.02, F110 2.03, F119 2.04, F124 2.05, F116 2.12"}, "bonds_that_tie_it_to_the_surface_Å": {"Zr25": [2.02, 2.03, 2.04, 2.05, 2.12]}, "bader_charges_e": {"Zr25": 2.88}, "gap_eV": {"r²SCAN+rVV10": 5.56, "HSE06-D3(BJ)": 7.06}, "band_edges_from_the_vacuum_eV": {"r²SCAN+rVV10": {"highest_filled": -10.82, "lowest_empty": -5.26}, "HSE06-D3(BJ)": {"highest_filled": -11.98, "lowest_empty": -4.92}}, "dipole_e_Å": 0.01, "positions_Å": "Zr25 15.18 11.83 17.91; F110 17.09 11.22 18.23; F116 15.98 12.85 16.23; F119 13.26 11.81 17.20; F124 15.23 10.32 16.52; F133 14.82 13.74 18.44; F143 14.66 11.03 19.52"}, {"state": "the surface with 3 I on its Zr atom and 3 F fewer", "formula": "Zr₃₂I₃F₁₂₅", "other_starts_relaxed_by_dft_lie_higher_by_eV": [0.38], "bonded_neighbours_Å": {"Zr25": "F118 2.08, F123 2.11, F110 2.16, F140 2.18, I158 2.73, I160 2.81, I159 3.25"}, "bonds_that_tie_it_to_the_surface_Å": {"Zr25": [2.08, 2.11, 2.16, 2.18]}, "ligands'_bonds_to_metal_atoms_Å": ["I: I158–Zr25 2.73", "I: I159–Zr24 2.82, I159–Zr25 3.25", "I: I160–Zr25 2.81"], "rise_from_its_starting_place_Å": 0.13, "bader_charges_e": {"Zr25": 2.49, "I158": -0.45, "I159": -0.53, "I160": -0.49, "sum over the ligands": -1.48}, "gap_eV": {"r²SCAN+rVV10": 2.2, "HSE06-D3(BJ)": 2.98}, "dipole_e_Å": 0.16}, {"state": "the surface with 4 I on its Zr atom and 4 F fewer", "formula": "Zr₃₂I₄F₁₂₄", "other_starts_relaxed_by_dft_lie_higher_by_eV": [0.39, 0.39, 0.39, 0.7], "bonded_neighbours_Å": {"Zr25": "F117 2.11, F122 2.22, I157 2.70, I160 2.73, I158 2.73, I159 3.13"}, "bonds_that_tie_it_to_the_surface_Å": {"Zr25": [2.11, 2.22]}, "ligands'_bonds_to_metal_atoms_Å": ["I: I157–Zr25 2.70", "I: I158–Zr25 2.73", "I: I159–Zr25 3.13, I159–Zr27 3.45, I159–Zr28 3.21", "I: I160–Zr25 2.73"], "rise_from_its_starting_place_Å": 1.53, "bader_charges_e": {"Zr25": 2.21, "I157": -0.45, "I158": -0.48, "I159": -0.55, "I160": -0.47, "sum over the ligands": -1.95}, "gap_eV": {"r²SCAN+rVV10": 1.91, "HSE06-D3(BJ)": 2.63}, "band_edges_from_the_vacuum_eV": {"r²SCAN+rVV10": {"highest_filled": -7.21, "lowest_empty": -5.3}, "HSE06-D3(BJ)": {"highest_filled": -7.6, "lowest_empty": -4.98}}, "dipole_e_Å": -0.06, "positions_Å": "Zr25 14.30 12.01 19.44; Zr27 16.72 14.54 15.06; Zr28 15.70 8.84 15.12; F117 12.72 11.71 18.07; F122 13.74 13.95 18.51; I157 12.75 12.74 21.52; I158 16.72 13.12 20.06; I159 15.38 11.72 16.52; I160 14.43 9.32 19.86"}, {"state": "HI", "formula": "HI", "bonded_neighbours_Å": {"H1": "I2 1.61"}, "bader_charges_e": {"H1": -0.06, "I2": 0.06}}, {"state": "HF", "formula": "HF", "bonded_neighbours_Å": {"H1": "F2 0.92"}, "bader_charges_e": {"H1": 0.72, "F2": -0.72}}, {"state": "the surface without its Zr atom and 4 F", "formula": "Zr₃₁F₁₂₄", "other_starts_relaxed_by_dft_lie_higher_by_eV": [0.0, 0.06, 0.11, 0.2], "bonded_neighbours_Å": {"F121": "Zr27 1.91", "F129": "Zr24 1.89", "F109": "Zr21 1.89", "Zr24": "F139 1.89, F129 1.89, F114 2.02, F115 2.12, F140 2.15, F120 2.17", "Zr21": "F109 1.89, F137 1.89, F138 2.05, F110 2.08, F112 2.13, F124 2.15", "Zr23": "F144 1.86, F111 2.04, F113 2.07, F116 2.07, F132 2.08, F123 2.09", "Zr26": "F89 2.03, F69 2.04, F120 2.05, F91 2.05, F67 2.09, F131 2.10, F128 2.11", "F116": "Zr23 2.07, Zr7 2.21"}, "gap_eV": {"r²SCAN+rVV10": 5.34, "HSE06-D3(BJ)": 6.87}, "dipole_e_Å": -0.05, "positions_Å": "Zr21 18.72 9.60 18.00; Zr23 11.12 11.19 16.97; Zr24 13.94 15.61 17.89; Zr26 16.74 14.57 15.05; F109 17.22 10.01 19.06; F116 12.07 10.85 15.17; F121 15.20 10.43 16.27; F129 13.27 13.93 18.42"}, {"state": "ZrI₄", "formula": "ZrI₄", "bonded_neighbours_Å": {"Zr1": "I3 2.69, I4 2.69, I2 2.69, I5 2.69"}, "bader_charges_e": {"Zr1": 1.96, "I2": -0.49, "I3": -0.49, "I4": -0.49, "I5": -0.49}, "homo_lumo_gap_eV": {"r²SCAN+rVV10": 3.51, "HSE06-D3(BJ)": 4.13}, "positions_Å": "Zr1 8.56 8.51 8.13; I2 8.72 9.57 10.59; I3 9.53 6.01 8.17; I4 9.99 10.00 6.41; I5 5.99 8.46 7.34"}, {"state": "ZrF₄", "formula": "ZrF₄", "bonded_neighbours_Å": {"Zr1": "F5 1.90, F3 1.90, F2 1.90, F4 1.90"}, "bader_charges_e": {"Zr1": 2.75, "F5": -0.69}}, {"state": "SiI₄", "formula": "SiI₄", "bonded_neighbours_Å": {"Si1": "I5 2.44, I3 2.44, I2 2.44, I4 2.44"}, "bader_charges_e": {"Si1": 2.04, "I5": -0.51}}, {"state": "SiFI₃", "formula": "SiI₃F", "bonded_neighbours_Å": {"Si1": "F2 1.58, I5 2.42, I3 2.42, I4 2.42"}, "bader_charges_e": {"Si1": 2.5, "F2": -0.87, "I5": -0.54}}]}, "run_times": ["r²SCAN+rVV10 relaxation in our DFT code, with the learned potential PET-MAD choosing the steps, 18 runs (155 to 160 atoms): 52 to 717 s each on 16 vCPUs (AMD EPYC, Intel Xeon, Intel Xeon 6975P-C).", "r²SCAN+rVV10 single point in our DFT code, with a search for lower electronic states, 18 runs (155 to 160 atoms): 105 to 304 s each on 16 vCPUs (AMD EPYC, Intel Xeon, Intel Xeon 6975P-C).", "search for low forms with the learned potential PET-MAD and D3(BJ), 9 runs (155 to 160 atoms): 1,216 to 5,789 s each on 16 vCPUs (AMD EPYC, Intel Xeon).", "search for low forms with the learned potential PET-MAD and D3(BJ), 3 runs (155 to 160 atoms): 2,904 to 3,748 s each on 32 vCPUs (AMD EPYC).", "rev-vdW-DF2 single point in our DFT code, with a search for lower electronic states, 5 runs (155 to 160 atoms): 51 to 138 s each on 16 vCPUs (AMD EPYC, AMD EPYC 9755, Intel Xeon).", "RPBE single point in our DFT code, with a search for lower electronic states, 5 runs (155 to 160 atoms): 42 to 125 s each on 16 vCPUs (AMD EPYC, AMD EPYC 9755, Intel Xeon).", "HSE06-D3(BJ) single point in our DFT code, with a search for lower electronic states, 2 runs (155 to 160 atoms): 21 to 23 s each on one H200.", "ωB97M-V single point in our DFT code, with a search for lower electronic states (160 atoms): 59 s on one H200.", "HSE06-D3(BJ) single point in our DFT code, with a search for lower electronic states, 3 runs (155 to 160 atoms): 22 to 28 s each on one H100.", "ωB97M-V single point in our DFT code, with a search for lower electronic states, 4 runs (155 to 160 atoms): 62 to 68 s each on one H100.", "search for a molecule's low forms with the learned potential OrbMol-v2, 6 runs (2 to 5 atoms): 7 to 16 s each on 8 vCPUs (AMD EPYC, Intel Xeon).", "r²SCAN+rVV10 relaxation of a molecule in our DFT code, with the learned potential OrbMol-v2 choosing the steps, 6 runs (2 to 5 atoms): 12 to 30 s each on 16 vCPUs (AMD EPYC, Intel Xeon).", "r²SCAN+rVV10 single point of a molecule in our DFT code, with a search for lower electronic states, 6 runs (2 to 5 atoms): 32 to 104 s each on 8 vCPUs (AMD EPYC, AMD EPYC 9755).", "rev-vdW-DF2 single point of a molecule in our DFT code, with a search for lower electronic states, 6 runs (2 to 5 atoms): 18 to 67 s each on 8 vCPUs (AMD EPYC, AMD EPYC 9755).", "RPBE single point of a molecule in our DFT code, with a search for lower electronic states, 6 runs (2 to 5 atoms): 9 to 25 s each on 8 vCPUs (AMD EPYC, AMD EPYC 9755).", "HSE06-D3(BJ) single point of a molecule in our DFT code, with a search for lower electronic states, 2 runs (2 atoms): 19 to 23 s each on 8 vCPUs (AMD EPYC).", "ωB97M-V single point of a molecule in our DFT code, with a search for lower electronic states, 2 runs (2 atoms): 66 to 90 s each on 8 vCPUs (AMD EPYC).", "HSE06-D3(BJ) single point of a molecule in our DFT code, with a search for lower electronic states (5 atoms): 71 s on 16 vCPUs (Intel Xeon).", "ωB97M-V single point of a molecule in our DFT code, with a search for lower electronic states (5 atoms): 84 s on 16 vCPUs (AMD EPYC).", "HSE06-D3(BJ) single point of a molecule in our DFT code, with a search for lower electronic states, 3 runs (5 atoms): 11 to 17 s each on one H200.", "ωB97M-V single point of a molecule in our DFT code, with a search for lower electronic states, 3 runs (5 atoms): 14 to 20 s each on one H200.", "r²SCAN+rVV10 single point of the bulk crystal in our DFT code, with a search for lower electronic states (30 atoms): 18 s on 16 vCPUs (AMD EPYC).", "rev-vdW-DF2 single point of the bulk crystal in our DFT code, with a search for lower electronic states (30 atoms): 11 s on 16 vCPUs (AMD EPYC).", "RPBE single point of the bulk crystal in our DFT code, with a search for lower electronic states (30 atoms): 10 s on 16 vCPUs (AMD EPYC).", "HSE06-D3(BJ) single point of the bulk crystal in our DFT code, with a search for lower electronic states (30 atoms): 23 s on one H200.", "ωB97M-V single point of the bulk crystal in our DFT code, with a search for lower electronic states (30 atoms): 36 s on one H200."]}